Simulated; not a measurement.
{"formula": "LaCdSnH", "space_group": "P4/nmm", "property": "orbital make-up of the electronic states", "method": {"name": "r²SCAN, with Löwdin's projections of the states", "program": "our DFT code", "known_error": "In our tests on 61 crystals, our DFT code and VASP agreed within 0.05 eV on a centre and 1 point on a share nine times in ten, but another choice of orbitals often changes a share by 10 to 60% of itself, and typically moves a centre by 0.1 eV, or by 0.3 for an early metal's d and 0.7 for a metal's p."}, "notes": ["Our DFT code projects the states on free atoms' orbitals, made orthogonal by Löwdin's method, and our own script averages over energy, so counts and shares are approximate.", "A shell's centre is the mean energy of the middle 80% of its filled states, over all its element's atoms, and its marks are the means around their 10% and 90% points. Its count includes its share of the bonds, so a formally empty shell has one too.", "In our tests against measurement (in arXiv:1505.05245 and arXiv:2007.11150), r²SCAN put the d states of Zn and Cd 1.6 to 3.2 eV too high.", "Energies are from the Fermi level, and states are counted down to −12 eV, or −17 for La 5d, Cd 4d, Sn 5s and Sn 5p. A shell may have gaps between its marks, so its centre is a mean and needn't be a level. Weight in a distant band can pull a mark far out, and the centre too.", "Densities of states are of both spins, and are converged to about 5%, except beside narrow peaks and in dips. Those at the Fermi level are averaged over about 0.1 eV, so beside a steep edge they take in its tail.", "The rest of the states lies in shells that aren't named, such as most elements' outer s, or in no orbital, as between the atoms. Most metals' empty p shells aren't projected on, so their neighbours' counts and shares take in part of that weight.", "The d shell of La is wide enough to take in part of the neighbours' states, so its weight in the filled states and at the Fermi level can be too high.", "The f shell of La is empty in the free atom, so its count is mixed in from other states, and its weight in the filled states and at the Fermi level depends much on the projection.", "These states are calculated without spin–orbit coupling, which would split Sn 5p."], "values": {"filled_shells": {"La 5d": {"electrons_per_atom": 2.1, "centre_eV": -3.35, "lower_mark_eV": -6.5, "upper_mark_eV": -1.2}, "La 4f": {"electrons_per_atom": 0.2, "centre_eV": -1.95, "lower_mark_eV": -4.8, "upper_mark_eV": -0.4}, "Cd 4d": {"electrons_per_atom": 9.9, "centre_eV": -9.85, "lower_mark_eV": -10.3, "upper_mark_eV": -9.4}, "Sn 5s": {"electrons_per_atom": 1.5, "centre_eV": -7.87, "lower_mark_eV": -10.2, "upper_mark_eV": -4.4}, "Sn 5p": {"electrons_per_atom": 3.4, "centre_eV": -2.71, "lower_mark_eV": -5.6, "upper_mark_eV": -1.1}, "H 1s": {"electrons_per_atom": 1.1, "centre_eV": -4.77, "lower_mark_eV": -5.5, "upper_mark_eV": -3.0}}, "states_at_the_fermi_level_per_eV_per_atom": 0.07, "mean_states_per_eV_per_atom_in_ranges_from_the_fermi_level": {"−1.5 to 0 eV": 0.2, "−0.3 to 0 eV": 0.057, "0 to 0.3 eV": 0.16, "0 to 1.5 eV": 0.94}, "shares_at_the_fermi_level_percent": {"La 5d": 35, "Sn 5p": 33, "La 4f": 14, "H 1s": 2, "Cd 4d": 1, "Sn 5s": 1, "the rest": 15}, "states_at_the_fermi_level_per_eV_per_atom_of_its_element": {"La 5d": 0.097, "La 4f": 0.038, "Cd 4d": 0.003, "Sn 5s": 0.003, "Sn 5p": 0.091, "H 1s": 0.005}}, "structure": {"origin_choice": 2, "cell": {"a": 4.502, "c": 8.364}, "sites": [["La", "2c", 0.25, 0.25, 0.361], ["Cd", "2a", 0.75, 0.25, 0], ["Sn", "2c", 0.25, 0.25, 0.7745], ["H", "2b", 0.75, 0.25, 0.5]], "relaxed_in": "r²SCAN", "starting_structure": "a guess, made by putting other elements into another crystal's structure, and relaxing or resizing it with learned potentials"}, "ground_state": {"method": "r²SCAN", "program": "our DFT code", "energy_above_hull_meV_per_atom": 0, "magnetic_order": "none"}, "notes_on_the_results": {"notes": ["Within 1.5 eV of the Fermi level the density of states, per eV and atom and averaged over about 0.1 eV, is highest (3.01) at the upper end of that range. Within 1.5 eV of the Fermi level it is lowest (0.048) at −0.05 eV."]}, "run_times": {"this_property": ["Our DFT code, r²SCAN single point with density of states (8 atoms, 320 k-points, 1,800-point k-mesh for the density of states): 11 s on 16 vCPUs (Intel Xeon)."]}}